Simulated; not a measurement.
{"formula": "Sn2OF2", "space_group": "C2/m", "property": "Seebeck coefficient against doping and temperature", "of": {"carriers": "electrons"}, "method": {"name": "Boltzmann equation at a constant relaxation time, on r²SCAN's bands with spin–orbit coupling and without rVV10", "program": "The DFT code and BoltzTraP2 26.3.1"}, "notes": ["BoltzTraP2 interpolated the bands from 397 k-points that symmetry leaves distinct, and misses further points near the edges by about 1 meV.", "Each mass is that of one parabolic band with as many electrons and the same conductivity or Seebeck coefficient.", "The values without an axis are for grains of all orientations side by side. In so low a symmetry the axes are the conductivity's principal ones, which are found anew at each doping and temperature.", "While one sign of carrier conducts, the coefficient depends on how the relaxation time changes with energy, and not on its length. The second set of values has scattering in proportion to the density of states, which in doped crystals missed measurements by more, nearly always falling short, and sometimes had the wrong sign.", "Doping only moves the Fermi level in the static crystal's bands, which is crude at 10²¹ per cm³. Phonon drag and polarons are left out, and whether the crystal can be so doped or so heated isn't calculated.", "The remaining notes are on the crystal's structure and ground state.", "The gap in r²SCAN+rVV10 is typically 20 to 30% too narrow, by our tests."], "caution": "Some of these results are doubtful; see the notes after them.", "structure": {"cell": {"a": 9.216, "b": 7.872, "c": 5.013, "beta": 97.35}, "sites": [["Sn", "4g", 0, 0.2083, 0], ["Sn", "4i", 0.288, 0, 0.4861], ["O", "4i", 0.1071, 0, 0.1987], ["F", "8j", 0.1768, 0.1816, 0.7046]], "relaxed_in": "r²SCAN+rVV10", "starting_structure": "a measured one from the Crystallography Open Database"}, "values": {"net_doping_per_cm3": [1e+18, 1e+19, 1e+20, 1e+21], "seebeck_coefficient_microvolt_per_K": {"300 K": [-480, -285, -125, -56], "600 K": [-608, -412, -232, -102], "900 K": [-687, -490, -299, -137]}, "seebeck_coefficient_with_scattering_by_density_of_states_microvolt_per_K": {"300 K": [-426, -233, -58, -19], "600 K": [-512, -315, -129, -32], "900 K": [-578, -380, -190, -56]}, "seebeck_coefficient_by_axis_microvolt_per_K": {"best conducting": {"300 K": [-474, -279, -117, -55], "600 K": [-597, -400, -222, -99], "900 K": [-677, -480, -290, -132]}, "second": {"300 K": [-483, -288, -135, -57], "600 K": [-622, -426, -246, -104], "900 K": [-698, -501, -309, -141]}, "third": {"300 K": [-496, -301, -136, -59], "600 K": [-623, -427, -244, -106], "900 K": [-698, -500, -308, -142]}}, "conductivity_over_relaxation_time_1e18_per_ohm_m_s": {"300 K": [0.038, 0.38, 3.7, 28], "600 K": [0.034, 0.34, 3.3, 26], "900 K": [0.029, 0.29, 2.9, 24]}, "conductivity_over_relaxation_time_by_axis_1e18_per_ohm_m_s": {"best conducting": {"300 K": [0.067, 0.67, 6.2, 41], "600 K": [0.056, 0.56, 5.2, 38], "900 K": [0.046, 0.46, 4.4, 35]}, "second": {"300 K": [0.027, 0.27, 2.7, 25], "600 K": [0.026, 0.26, 2.6, 23], "900 K": [0.024, 0.24, 2.4, 21]}, "third": {"300 K": [0.02, 0.2, 2.2, 19], "600 K": [0.02, 0.2, 2.0, 18], "900 K": [0.019, 0.19, 1.8, 16]}}, "fermi_level_above_the_conduction_band_bottom_eV": {"300 K": [-0.08, -0.02, 0.08, 0.25], "600 K": [-0.22, -0.1, 0.03, 0.23], "900 K": [-0.4, -0.22, -0.03, 0.2]}, "conductivity_mass_in_electron_masses": {"300 K": [0.74, 0.74, 0.76, 0.99], "600 K": [0.82, 0.82, 0.86, 1.1], "900 K": [0.96, 0.96, 0.99, 1.2]}, "seebeck_mass_in_electron_masses": {"300 K": [0.9, 0.9, 1.0, 1.9], "600 K": [1.2, 1.2, 1.4, 1.8], "900 K": [1.5, 1.5, 1.6, 1.8]}, "highest_power_factor_over_relaxation_time_1e10_W_per_m_K2_s": {"300 K": 10, "600 K": 28, "900 K": 45}, "doping_at_that_power_factor_per_cm3": {"300 K": 6e+20, "600 K": 7e+20, "900 K": 8e+20}, "seebeck_coefficient_at_that_power_factor_microvolt_per_K": {"300 K": -76, "600 K": -122, "900 K": -149}, "with_a_coefficient_of_at_least_100_microvolt_per_K": {"highest_power_factor_over_relaxation_time_1e10_W_per_m_K2_s": {"300 K": 8.1}, "doping_at_that_power_factor_per_cm3": {"300 K": 2e+20}, "seebeck_coefficient_at_that_power_factor_microvolt_per_K": {"300 K": -100}}, "gap_of_these_bands_eV": 2.64}, "ground_state": {"method": "r²SCAN+rVV10", "program": "dft", "energy_above_hull_meV_per_atom": 12, "magnetic_order": "none"}, "notes_on_the_results": {"notes": ["The bands have a gap of 2.64 eV, against a gap of 2.66 eV without spin–orbit coupling.", "Within 0.3 eV of their bottom, the conduction bands have minima at Γ (one valley) and at a point near k = (0, 0.7, 0.5) (2 valleys, 0.14 eV higher). Here k is in the reciprocal axes of the conventional cell. Valleys with a barrier of under 15 meV between them count as one.", "The highest power factor is sought among the dopings of 10¹⁷ to 10²¹ per cm³ that give the coefficient the carriers' own sign, and leave the Fermi level within 0.5 eV of the gap. At 300 K its coefficient is under 100 μV/K in size, so the carriers' own conduction of heat would leave a poor thermoelectric.", "The remaining notes are on the crystal's structure and ground state.", "Learned potentials relaxed some other structures of this formula and put them higher, and DFT didn't calculate them, so one may still be lower."], "on_the_method": {"known_error": "In our only tests with gaps over 1 eV in r²SCAN, on three oxides and TiCoSb, whose gaps reach 2.2 eV, it fell short of all 14 measured coefficients, typically by a third."}}, "run_times": {"this_property": ["r²SCAN single point, 2 runs (10 atoms): 6 s (54 k-points) and 13 s (224 k-points) on 4 vCPUs (AMD EPYC).", "r²SCAN single point with band energies, 3 runs (10 atoms, 54 k-points): from 7 s (bands at 9 k-points) to 16 s (bands at 113 k-points) on 4 vCPUs (AMD EPYC), summing to 31 s.", "r²SCAN+SOC single point with band energies, 3 runs (10 atoms, 54 k-points): from 17 s (bands at 66 k-points) to 68 s (bands at 235 k-points) on 16 vCPUs (AMD EPYC), summing to 1.8 min.", "BoltzTraP2, band interpolation and Boltzmann transport (10 atoms, 6 bands, 397 irreducible k-points): 7 s on 4 vCPUs (AMD EPYC).", "BoltzTraP2, band interpolation and search for valleys (10 atoms, 6 bands, 397 irreducible k-points): 5 s on 4 vCPUs (AMD EPYC).", "Together these used 32 vCPU-minutes."]}}